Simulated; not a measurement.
{"formula": "Ho2FeC4", "space_group": "Ibam", "property": "plasma frequency and Fermi velocity", "method": {"name": "r²SCAN", "program": "Our DFT code and BoltzTraP2 26.3.1", "known_error": "In our tests on 28 metals, its plasma frequencies missed the measured ones by 13% in the median and were mostly too high, most of all in the magnets Fe and FeSn, at 1.7 and 2.6 times the measured."}, "notes": ["BoltzTraP2 interpolated the bands from 432 irreducible k-points. The sums over the Fermi surface are at 300 K, without spin–orbit coupling. The plasma frequency is Drude's, unscreened. All electrons are taken to have one mean free path λ, which isn't calculated. Correlations that make electrons heavier are left out.", "These are the figures of the magnetic order that is given, and can change much with that order.", "The remaining notes are on the crystal's structure and ground state.", "Ho is calculated as trivalent, with its 4f electrons held in the core, so their moment and levels are left out. Its PAW file is pslibrary's, regenerated with an added f projector that was set by agreement with VASP."], "caution": "Some of these results are doubtful; see the notes after them.", "structure": {"cell": {"a": 7.434, "b": 9.533, "c": 4.981}, "sites": [["Ho", "8j", 0.157, 0.3557, 0], ["Fe", "4a", 0, 0, 0.25], ["C", "8j", 0.1619, 0.6289, 0], ["C", "8j", 0.166, 0.0779, 0]], "relaxed_in": "r²SCAN", "starting_structure": "a calculated one from the Materials Project"}, "values": {"plasma_frequency_eV": 0.49, "rms_fermi_velocity_1e5_m_per_s": 2.03, "resistivity_times_mean_free_path_1e-16_ohm_m2": 447, "lowest_plasma_frequency_eV": 0.38, "highest_plasma_frequency_eV": 0.64, "resistivity_times_mean_free_path_along_best_axis_1e-16_ohm_m2": 279, "resistivity_times_mean_free_path_along_worst_axis_1e-16_ohm_m2": 758}, "ground_state": {"method": "r²SCAN", "program": "our DFT code", "energy_above_hull_meV_per_atom": 0, "magnetic_order_without_4f_moments": "antiferromagnetic"}, "notes_on_the_results": {"notes": ["The plasma frequency is 0.64 eV along a, 0.42 along c and 0.38 along b, with a root mean square of 0.49. On their own k-mesh, these sums have 0.028 states per eV and atom at the Fermi level.", "The resistivity times λ is 279 × 10⁻¹⁶ Ω m² along a, 555 along c and 758 along b, with a harmonic mean of 447.", "In this method it has few carriers, whose number rests on a slight overlap of the bands, so these figures are only rough.", "The remaining notes are on the crystal's structure and ground state.", "DFT often gives a metal weak moments, outside its 4f shells, that the real one lacks, so this one's may not be real."]}, "run_times": {"this_property": ["Our DFT code, r²SCAN single point with band energies, 5 runs (28 atoms, 288 k-points, spin-polarised): from 65 s (bands at 58 k-points) to 1.8 min (bands at 320 k-points) on 16 vCPUs (AMD EPYC), summing to 7.7 min.", "BoltzTraP2, band interpolation and Boltzmann transport, 3 runs (28 atoms, 10 bands): from 2 s (58 irreducible k-points) to 3 s (432 irreducible k-points) on 4 vCPUs (AMD EPYC), summing to 7 s.", "Together these used 2.1 vCPU-hours."]}}